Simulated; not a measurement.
{"formula": "Ba2BiScO6", "space_group": "Fm-3m", "property": "dielectric response", "method": {"name": "r²SCAN perturbation theory, at 0 K", "program": "dft", "known_error": "In our tests of r²SCAN on salts of Pb or Bi, without spin–orbit coupling, the static permittivity was typically 17% from the measured one and up to 68% (12 crystals), and no electronic permittivity under 10 was compared with a measurement."}, "notes": ["The indices and the reflectance, at normal incidence, hold well below the gap and above the vibrations, and the polarisability is by Clausius and Mossotti's relation.", "Tensors have x along a and y in the plane of a and b, and a Born tensor is that of the atom at its site's listed position, with a row for each direction of the field.", "The listed frequencies are harmonic, at Γ and transverse, with each degenerate set given once. Stability away from Γ wasn't calculated.", "The remaining notes are on the crystal's structure and ground state.", "The gap in r²SCAN is typically 20 to 30% too narrow, by our tests."], "values": {"static_permittivity": 26.8, "electronic_permittivity": 4.64, "ionic_permittivity": 22.2, "refractive_index": 2.15, "principal_refractive_indices": [2.154, 2.154, 2.154], "birefringence": 0.0, "reflectance_below_the_gap": 0.134, "electronic_polarisability_Å3_per_formula_unit": 19.3, "static_permittivity_tensor": [[26.8, 0, 0], [0, 26.8, 0], [0, 0, 26.8]], "electronic_permittivity_tensor": [[4.64, 0, 0], [0, 4.64, 0], [0, 0, 4.64]], "born_charges_e": [{"site": "Ba", "mean": 2.72}, {"site": "Bi", "mean": 5.04}, {"site": "Sc", "mean": 4.8}, {"site": "O", "mean": -2.55, "tensor": [[-3.75, 0, 0], [0, -1.94, 0], [0, 0, -1.94]]}], "infrared_active_frequencies_cm-1": [112, 231, 301, 549], "permittivity_that_each_adds": [9.84, 10.5, 0.42, 1.43], "other_optical_frequencies_cm-1": [35, 105, 212, 338, 498, 713], "highest_polar_longitudinal_frequency_cm-1": 672}, "structure": {"cell": {"a": 8.383}, "sites": [["Ba", "8c", 0.25, 0.25, 0.25], ["Bi", "4a", 0, 0, 0], ["Sc", "4b", 0.5, 0.5, 0.5], ["O", "24e", 0.2499, 0, 0]], "relaxed_in": "r²SCAN", "starting_structure": "a calculated one, made by putting other elements into a structure from the Materials Project or the Crystallography Open Database and relaxing it with the learned potential PET-OMat"}, "ground_state": {"method": "r²SCAN", "program": "dft", "energy_above_hull_meV_per_atom": 0, "magnetic_order": "none"}, "notes_on_the_results": {"notes": ["Of the 22.2 that the ions add to the mean permittivity, 10.5 comes from the vibration at 231 cm⁻¹ (kinetic energy 69% O and 21% Bi) and 9.84 from that at 112 cm⁻¹ (55% Ba, 25% Bi and 19% O). The polar vibrations' mean frequency, weighted by what each adds and taken over inverse squares, is 149 cm⁻¹.", "The lowest optical vibration's kinetic energy is 100% O, and the highest one's 100% O.", "The structure's symmetry forbids piezoelectricity.", "The remaining notes are on the crystal's structure and ground state.", "The crystal's relaxation began in space group R-3 with 10 atoms in the primitive cell, and ended within 0.03 Å of the higher symmetry of space group Fm-3m."]}, "run_times": {"this_property": ["r²SCAN DFPT Γ-point phonons, permittivity and Born charges with their ground state (10 atoms, 5×5×5 k-mesh, further k-points of its own for the field's response): 19 s on 16 vCPUs (AMD EPYC)."]}}